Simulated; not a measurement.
{"formula": "GeTe", "space_group": "R3m", "property": "relaxed structure and ground state", "method": {"name": "PBE+D3", "program": "dft", "in_general": "The crystal is relaxed with density functional theory in a plane-wave PAW code, using PBE+D3, with spin. That is PBE, a GGA functional, with the D3(BJ) correction for dispersion forces. DFT starts from a learned potential's guess (PET-MAD or PET-OMat) where that lies near the starting structure, and from the starting structure too where the guess goes far. A few collinear magnetic orders are tried wherever a moment survives, and the relaxation keeps the starting symmetry unless such an order lowers it. All this is at 0 K, for perfectly ordered crystals, without zero-point energy, spin–orbit coupling or a Hubbard U.", "caveats": ["Spin–orbit coupling, which is left out, may narrow or close this gap. In our tests on 257 tellurides, pooled over methods from PBE and r²SCAN to hybrids and G₀W₀, it took 0.2 eV off the gap in the median, and up to 0.6."]}, "caution": "Some of these results are doubtful; see the notes after them.", "values": {"volume_Å3_per_atom": 28.4, "density_g_per_cm3": 5.85, "formation_energy_eV_per_atom": -0.118, "band_gap_eV": 0.54, "least_direct_gap_eV": 0.8, "magnetic_order": "none"}, "structure": {"cell": {"a": 4.218, "c": 11.06}, "sites": [["Ge", "3a", 0, 0, 0], ["Te", "3a", 0, 0, 0.4656]], "relaxed_in": "PBE+D3", "starting_structure": "a calculated one from the Materials Project", "before_relaxation": {"space_group": "R3m", "cell": {"a": 4.189, "c": 11.037}, "sites": [["Ge", "3a", 0, 0, 0], ["Te", "3a", 0, 0, 0.4634]]}}, "notes_on_the_results": {"notes": ["Relaxed GeTe: space group R3m, 2 atoms in the primitive cell, 28.40 Å³ per atom, 5.85 g/cm³", "Neighbours: Ge has 6 Te (3 at 2.84 and 3 at 3.30 Å). Te has 6 Ge (3 at 2.84 and 3 at 3.30 Å).", "The strongest bonds, judged by their lengths, form layers, and the shortest contact between those is Ge–Te at 3.30 Å. The longer bonds between the layers would make it count as three-dimensional if all were about 0.1 Å shorter, so calling it layered says little about how firmly the layers hold.", "Formation energy: −0.118 eV per atom, from Ge (space group Fd-3m) and trigonal Te (space group P3_121).", "D3's coefficients for Ge aren't steady in this crystal. As its lengths go from 85% to 102%, their change moves D3's energy by 54 meV per atom, by the program s-dftd3. In our tests of HSE06+D3, crystals in which it moved by over 8 meV per atom typically came out 2% larger in volume than in r²SCAN+rVV10, and others 3% smaller. So this cell and its energy may be false.", "Magnetism: no moments survive from a start with parallel spins.", "Band gap (PBE+D3): 0.54 eV, indirect, from a point near k = (0.17, 0, 0.77) to a point near k = (0.47, 0, 0.51). The least direct gap is 0.80 eV, at the zone-boundary point k = (0.5, 0, 0.5). Spin–orbit coupling, which is left out, may narrow or close this gap. In our tests on 257 tellurides, pooled over methods from PBE and r²SCAN to hybrids and G₀W₀, it took 0.2 eV off the gap in the median, and up to 0.6. Here k is in the reciprocal axes of the conventional cell."], "on_the_method": {"caveats": ["D3's coefficients for Ge aren't steady in this crystal. As its lengths go from 85% to 102%, their change moves D3's energy by 54 meV per atom, by the program s-dftd3. In our tests of HSE06+D3, crystals in which it moved by over 8 meV per atom typically came out 2% larger in volume than in r²SCAN+rVV10, and others 3% smaller. So this cell and its energy may be false.", "D3's coefficients change steeply with this crystal's size, which may have given it a false cell, energy, modulus or magnetic order."]}}, "run_times": {"this_calculation": ["PBE+D3 single point (2 atoms, 196 k-points, spin-polarised): 3 s on 4 vCPUs (AMD EPYC).", "PBE+D3 relaxation, 2 runs (2 atoms): 5 s (7×7×7 k-mesh, 8 steps) and 6 s (9×9×9 k-mesh, 6 steps) on 4 vCPUs (AMD EPYC).", "PBE+D3 single point with band energies, 4 runs (2 atoms, 432 k-points): from 3 s (bands at 57 k-points) to 6 s (bands at 55 k-points) on 4 vCPUs, summing to 19 s.", "s-dftd3, D3 dispersion energies at several volumes (2 atoms): 2 s on 4 vCPUs (AMD EPYC).", "Together these used 2.3 vCPU-minutes."]}}